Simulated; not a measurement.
{"property": "core-level binding energies and their shifts (XPS)", "surface": "amorphous InGaZnO₄ with 6.9 OH per nm²", "species": "What this step leaves on the surface.", "step": "First ligand exchange, on amorphous InGaZnO₄ with 6.9 OH per nm²: In(acac)₃ binds at O–H and loses acac as Hacac", "equation": "O–H* + In(acac)₃ → O–In(acac)₂* + Hacac", "notation": "A star marks what is bound to the surface. acac is acetylacetonato.", "molecules": ["In(acac)₃, tris(acetylacetonato)indium", "Hacac, acetylacetone (enol)"], "structure_from": "r²SCAN+rVV10 in our DFT code relaxed it, after a search with a learned potential. In that functional the step's energy is -1.08 eV, where a negative one is downhill. That doesn't show that the step occurs, and the product may have lower forms.", "series": ["Core levels after a step on several surfaces: In(acac)₃ binds at X–H and loses acac as Hacac, changing the surface", "Core levels after a step on amorphous InGaZnO₄ with 6.9 OH per nm²: InL₃ binds at O–H and loses L as HL, changing the ligand L"], "slab": "The slab was cut from a glass that the learned potential PET-MAD-S 1.6 quenched from the melt, and that r²SCAN+rVV10 relaxed to zero stress. Its lower part is held, and carries three split water molecules. That potential placed the water, and annealed the slab, and r²SCAN+rVV10 then chose among several forms. Here its cell has 59 O, 12 Zn, 13 In, 12 Ga, 27 H and 10 C in all, on 1.16 nm², which makes 0.86 of the added species per nm². This is one patch of 1.2 nm² of one glass, whose sites differ from each other and from other patches'. The clean face is metastable, as a rearranged form of a slab of 105 atoms lies about 0.4 eV lower in r²SCAN+rVV10.", "definition": "A binding energy is the energy that takes one electron out of that atom's core shell, with the other electrons relaxed and the nuclei held, as in the main line of an X-ray photoelectron spectrum (XPS). It counts from the clean face's vacuum level, with the substrate's own lines held where they are on the clean face, as spectra are aligned in practice. A measured spectrum counts from the sample's Fermi level, and so lies several eV lower, so it's the distances between the lines here, the substrate's included, that compare with one. A shift is this line less the other, so that a positive one is a higher binding energy. Its initial-state part is the change in the depth of the shell's Kohn–Sham level without a hole, and its final-state part is the rest, which is negative where the hole is better screened. Satellites, multiplets and vibrations are left out.", "method": "Plane-wave PAW DFT in VASP 6.6.1, in r²SCAN, HSE06 and PBEsol, all on that one structure, with a cutoff of 450 eV, real-space projectors, Gaussian smearing of 0.05 eV, the Γ point, and the Coulomb kernel cut off across the vacuum. The PAW files are O, Zn, In_d, Ga_d, H and C. Each energy is the difference of two self-consistent total energies, with and without the hole (ΔSCF). The hole is spherical and has no spin, and the rest of the core is frozen. The runs have no spin. The electron leaves the slab. Our own classical correction turns the thin slab, with a hole in every cell, into a thick solid with one hole. It treats the hole as a charge in a layered dielectric (after Komsa and Pasquarello, Phys. Rev. Lett. 110, 095505, 2013), whose permittivity is the slab's own answer to a field in r²SCAN. With a hole the bands' fillings are held, with few or no empty bands, so VASP's warnings of too few bands and of their order are expected. The energy is minimised until a step gains under 3 meV, or for at most 16 steps (twice, if those still gain over 30), in PBEsol from the ground state's orbitals, and then in each other functional from the last one's. That aims at the state which grows out of the ground state, though where the hole pulls an empty level down, electrons can drift into it. Charges are Bader's, from critic2, and count the hole's own. They're only a rough guide to a shift, since a hole makes its atom's basin swell, and the border between two atoms of one element moves easily. So a species' gain of Bader electrons overstates what the hole draws from the slab, most of all where its atom is bonded to the surface. A bond here is a distance within about 0.4 Å of the sum of two covalent radii.", "scale": "The calculation gives only differences, so each functional is made to match one measured line of each element, which no shift depends on: In 3d5/2 at 443.9 eV from the Fermi level in indium (as given by the X-Ray Data Booklet), with HSE06 made to match r²SCAN on InMe3 gas instead; O 1s at 539.9 eV in H2O gas (as given by Ozaki et al., 2016); C 1s at 290.84 eV in CH4 gas (as given by Wang and Chong, 2025); Ga 2p3/2 at 1116.4 eV from the Fermi level in gallium (as given by the X-Ray Data Booklet), with HSE06 made to match r²SCAN on GaMe3 gas instead; Zn 2p3/2 at 1021.8 eV from the Fermi level in zinc (as given by the X-Ray Data Booklet), with HSE06 made to match r²SCAN on ZnMe2 gas instead. ", "known_errors": "Our lab check was on OH, water and small molecules on oxides, half of them on TiO₂. r²SCAN missed 14 measured shifts between two lines of one element in one sample by 0.30 eV on average, or 11% of their mean size (HSE06 by 0.31 eV and PBEsol by 0.29 eV), and by 1.1 at most, and had the right sign in 14 of the 14 of 0.2 eV or more. It missed 4 distances between lines of unlike elements by 0.34 eV on average, or 0.16% (HSE06 by 0.26 eV and PBEsol by 0.53 eV), and by 0.5 at most. That met our own marks. It had no case like this one, with such a species on this sort of substrate, so these values' errors may be larger. The scale of In, Ga and Zn is set in a metallic crystal, and carries over to other materials less well. On such scales r²SCAN's binding energies of gases were off from measurements by -0.1 to +0.1 eV for Sn, -1.2 to -0.3 eV for Ti, -1.1 to -0.3 eV for Cr, +0.3 to +0.4 eV for Fe and +0.2 to +0.9 eV for Co (at most 0.3%), and no other element was tested. A distance between such a line and another element's has that error too, and shifts between like compounds should be surer. On the molecules by which we chose the PAW files, r²SCAN's shifts differed on average from those of all-electron PySCF, whose whole core relaxes, by 0.04 eV for In (2%; 3 molecules; 0.08 eV in the final-state part alone), 0.03 eV for O (2%; 8 molecules; 0.05 eV in the final-state part alone), 0.05 eV for C (1%; 10 molecules; 0.03 eV in the final-state part alone), 0.04 eV for Ga (2%; 4 molecules; 0.29 eV in the final-state part alone) and 0.14 eV for Zn (6%; 3 molecules; 0.29 eV in the final-state part alone). In tests on a few insulators and semiconductors, a line moved by 0.03 eV on average and 0.16 at most with the holes twice as far apart, at the same coverage (21 holes, in PBEsol); by 0.03 eV on average and 0.10 at most with a thicker slab (9 holes, in PBEsol); by 0.01 eV on average and 0.08 at most with a finer k-mesh (15 holes, in PBEsol); by 0.03 eV on average and 0.13 at most with a cutoff of 600 eV and exact projectors (9 holes, in r²SCAN). Between our thin slabs of one compound, the distance of the substrate's own lines from each other varies by up to about 0.4 eV (0.7 in SrTiO₃). No shift of a surface species from a free molecule was checked against measurements, and such a one also has the error of the face's vacuum level. The lines are for this coverage, and include the field of the species in the other cells. In three PBEsol tests outside metals, a quarter of the coverage moved a line by 0.14 to 0.37 eV, or 14 to 27% of the species' change to the vacuum level. A line also depends on its structure: bonds 0.02 Å shorter moved one molecule's Hf 4f by 0.22 eV.", "substrate": {"about": "Its own lines are of a hole on one atom near the clean slab's middle, which is only 5 Å under its outermost atoms, moved by their initial-state shifts to the mean of that element's atoms there.", "binding_energy_eV": {"In 3d5/2": {"r²SCAN": 448.97, "HSE06": 449.05, "PBEsol": 448.82}, "Ga 2p3/2": {"r²SCAN": 1121.72, "HSE06": 1121.84, "PBEsol": 1121.49}, "Zn 2p3/2": {"r²SCAN": 1025.85, "HSE06": 1025.97, "PBEsol": 1025.75}, "O 1s": {"r²SCAN": 534.55, "HSE06": 534.54, "PBEsol": 534.64}}, "standard_deviation_of_those_atoms'_levels_in_r²SCAN_eV": {"In": 0.35, "Ga": 0.36, "Zn": 0.21, "O": 0.43}, "electronic_permittivity_in_the_slab's_middle_in_r²SCAN": 4.0, "change_of_the_vacuum_level_from_the_clean_face's_in_r²SCAN_eV": -0.24}, "lines": [{"line": "In 3d5/2", "atom": "In1", "which_is": "In in C10H14InO4, bonded to 4 O, and to 2 O of the surface", "atoms_like_it_with_itself": 1, "bond_lengths_ang": {"O": [2.11, 2.15, 2.16, 2.19], "surface O": [2.09, 2.21]}, "height_over_the_clean_face's_outermost_heavy_atom_ang": 0.9, "binding_energy_eV": {"r²SCAN": 449.5, "HSE06": 449.61, "PBEsol": 449.36}, "shifts": [{"from": "the substrate's own line", "eV": {"r²SCAN": 0.52, "HSE06": 0.56, "PBEsol": 0.54}, "initial-state_part_in_r²SCAN_eV": 0.12, "final-state_part_in_r²SCAN_eV": 0.4}, {"from": "free In(acac)3's In bonded to 6 O", "eV": {"r²SCAN": -0.28, "HSE06": -0.25, "PBEsol": -0.36}, "initial-state_part_in_r²SCAN_eV": 0.6, "final-state_part_in_r²SCAN_eV": -0.88}], "in_r²SCAN": {"bader_charge_without_and_with_the_hole_e": [2.03, 2.5], "species'_gain_of_bader_electrons_with_the_hole": 0.24, "correction_for_the_hole's_images_already_included_eV": 3.06}}, {"line": "O 1s", "atom": "O2", "which_is": "O in C10H14InO4, bonded to C and In", "atoms_like_it_with_itself": 4, "bond_lengths_ang": {"C": [1.28], "In": [2.19]}, "hydrogen_bonds": ["accepted from O, 1.85 Å from the H"], "height_over_the_clean_face's_outermost_heavy_atom_ang": -0.1, "binding_energy_eV": {"r²SCAN": 536.44, "HSE06": 536.43, "PBEsol": 536.45}, "shifts": [{"from": "the substrate's own line", "eV": {"r²SCAN": 1.9, "HSE06": 1.89, "PBEsol": 1.81}, "initial-state_part_in_r²SCAN_eV": 1.05, "final-state_part_in_r²SCAN_eV": 0.85}, {"from": "free In(acac)3's O bonded to C and In", "eV": {"r²SCAN": -0.34, "HSE06": -0.29, "PBEsol": -0.41}, "initial-state_part_in_r²SCAN_eV": 0.64, "final-state_part_in_r²SCAN_eV": -0.98}], "in_r²SCAN": {"bader_charge_without_and_with_the_hole_e": [-1.24, -0.75], "species'_gain_of_bader_electrons_with_the_hole": 0.15, "range_of_the_like_atoms'_initial-state_shifts_from_this_one_eV": [-0.13, 0.09], "correction_for_the_hole's_images_already_included_eV": 3.0}}, {"line": "C 1s", "atom": "C3", "which_is": "C in C10H14InO4, bonded to O and 2 C", "atoms_like_it_with_itself": 4, "bond_lengths_ang": {"O": [1.27], "C": [1.4, 1.5]}, "height_over_the_clean_face's_outermost_heavy_atom_ang": 2.7, "doubt": "Its energy was slow to settle, probably as electrons drifted into a level that the hole pulls down. So every functional's value may include some or all of that transfer, and a measured line may be split, or lie higher. ", "binding_energy_eV": {"r²SCAN": 292.0, "HSE06": 292.27, "PBEsol": 291.88}, "shifts": [{"from": "free In(acac)3's C bonded to O and 2 C", "eV": {"r²SCAN": -0.23, "HSE06": -0.14, "PBEsol": -0.32}, "initial-state_part_in_r²SCAN_eV": 0.51, "final-state_part_in_r²SCAN_eV": -0.74}], "in_r²SCAN": {"bader_charge_without_and_with_the_hole_e": [0.79, -0.34], "species'_gain_of_bader_electrons_with_the_hole": 0.14, "range_of_the_like_atoms'_initial-state_shifts_from_this_one_eV": [-0.07, 0.04], "correction_for_the_hole's_images_already_included_eV": 3.28}}, {"line": "C 1s", "atom": "C4", "which_is": "C in C10H14InO4, bonded to 3 H and C", "atoms_like_it_with_itself": 4, "bond_lengths_ang": {"H": [1.09, 1.09, 1.1], "C": [1.5]}, "height_over_the_clean_face's_outermost_heavy_atom_ang": 2.4, "binding_energy_eV": {"r²SCAN": 289.86, "HSE06": 289.95, "PBEsol": 289.79}, "shifts": [{"from": "free In(acac)3's C bonded to 3 H and C", "eV": {"r²SCAN": -0.59, "HSE06": -0.54, "PBEsol": -0.66}, "initial-state_part_in_r²SCAN_eV": 0.29, "final-state_part_in_r²SCAN_eV": -0.88}], "in_r²SCAN": {"bader_charge_without_and_with_the_hole_e": [-0.01, -1.13], "species'_gain_of_bader_electrons_with_the_hole": 0.11, "range_of_the_like_atoms'_initial-state_shifts_from_this_one_eV": [-0.2, 0.13], "correction_for_the_hole's_images_already_included_eV": 3.22}}, {"line": "C 1s", "atom": "C5", "which_is": "C in C10H14InO4, bonded to H and 2 C", "atoms_like_it_with_itself": 2, "bond_lengths_ang": {"H": [1.08], "C": [1.4, 1.4]}, "height_over_the_clean_face's_outermost_heavy_atom_ang": 1.0, "binding_energy_eV": {"r²SCAN": 288.83, "HSE06": 288.87, "PBEsol": 288.86}, "shifts": [{"from": "free In(acac)3's C bonded to H and 2 C", "eV": {"r²SCAN": -0.58, "HSE06": -0.53, "PBEsol": -0.65}, "initial-state_part_in_r²SCAN_eV": 0.33, "final-state_part_in_r²SCAN_eV": -0.91}], "in_r²SCAN": {"bader_charge_without_and_with_the_hole_e": [-0.04, -1.29], "species'_gain_of_bader_electrons_with_the_hole": 0.13, "range_of_the_like_atoms'_initial-state_shifts_from_this_one_eV": [0.0, 0.21], "correction_for_the_hole's_images_already_included_eV": 3.06}}, {"line": "O 1s", "atom": "O6", "which_is": "surface O bonded to 2 Ga and Zn, and to In of the species", "atoms_like_it_with_itself": 1, "bond_lengths_ang": {"Ga": [1.92, 2.13], "Zn": [1.93], "species In": [2.21]}, "height_over_the_clean_face's_outermost_heavy_atom_ang": -0.5, "binding_energy_eV": {"r²SCAN": 535.43, "HSE06": 535.43, "PBEsol": 535.54}, "shifts": [{"from": "the substrate's own line", "eV": {"r²SCAN": 0.89, "HSE06": 0.89, "PBEsol": 0.9}, "initial-state_part_in_r²SCAN_eV": 0.56, "final-state_part_in_r²SCAN_eV": 0.33}], "in_r²SCAN": {"bader_charge_without_and_with_the_hole_e": [-1.29, -0.8], "correction_for_the_hole's_images_already_included_eV": 2.89}}, {"line": "O 1s", "atom": "O7", "which_is": "surface O bonded to Ga and In, and to In of the species", "atoms_like_it_with_itself": 1, "bond_lengths_ang": {"Ga": [1.88], "In": [2.04], "species In": [2.09]}, "height_over_the_clean_face's_outermost_heavy_atom_ang": -0.5, "binding_energy_eV": {"r²SCAN": 534.73, "HSE06": 534.74, "PBEsol": 534.84}, "shifts": [{"from": "the substrate's own line", "eV": {"r²SCAN": 0.19, "HSE06": 0.21, "PBEsol": 0.19}, "initial-state_part_in_r²SCAN_eV": -0.12, "final-state_part_in_r²SCAN_eV": 0.31}], "in_r²SCAN": {"bader_charge_without_and_with_the_hole_e": [-1.25, -0.77], "correction_for_the_hole's_images_already_included_eV": 2.89}}], "agreement_of_the_functionals": {"shifts_whose_sign_they_agree_on": 9, "shifts_whose_sign_they_disagree_on": 0, "their_mean_span": "0.09 eV, or 14% of the shifts' mean size"}, "clean_face's_top_atoms'_binding_energies_in_r²SCAN_eV": ["O bonded to H, Ga and In, 2.7 Å deep: 535.99", "O bonded to H, Ga and In, 0.3 Å deep: 537.20", "In bonded to 5 O, 1.4 Å deep: 449.67", "O bonded to H and Ga, 0.0 Å deep: 536.09", "O bonded to H and Ga, 0.4 Å deep: 536.46", "O bonded to H and 2 Zn, 1.8 Å deep: 536.45", "O bonded to H, In and Zn, 0.5 Å deep: 535.83"], "structure": {"about": "In Å, with z along the outward normal. The atoms with lines are numbered, and the rest of the species and the slab's nearest atoms follow.", "cell_ang": [[10.829, 0.0, 0.0], [0.318, 10.751, 0.0], [0.0, 0.0, 26.0]], "atoms": ["In1 0.00 0.00 0.00", "O2 1.92 0.12 -1.05", "C3 0.65 -2.36 1.78", "C4 1.69 3.79 1.47", "C5 2.76 2.05 0.06", "O6 -1.30 1.04 -1.45", "O7 -0.34 -1.46 -1.45", "C 4.13 0.72 -1.56", "C 2.86 0.96 -0.81", "C 1.63 2.47 0.77", "O 0.51 1.86 0.85", "H 3.91 0.61 -2.63", "H 4.85 1.51 -1.39", "H 4.58 -0.22 -1.20", "H 3.64 2.69 0.12", "H 2.71 4.05 1.76", "H 1.33 4.56 0.78", "H 1.04 3.78 2.35", "C -3.18 -2.33 1.86", "C -1.79 -1.84 1.62", "O -1.70 -0.63 1.18", "C -0.71 -2.69 1.89", "C 1.68 -3.38 2.17", "O 1.11 -1.26 1.35", "H -3.21 -3.32 2.29", "H -3.71 -1.62 2.51", "H -3.72 -2.33 0.90", "H -0.95 -3.67 2.27", "H 2.11 -3.80 1.26", "H 1.26 -4.19 2.77", "H 2.49 -2.89 2.71", "H 2.49 -1.46 -1.80", "Ga -0.80 -0.40 -2.93", "Ga -3.18 0.69 -1.71", "H -3.37 -0.14 0.37", "Zn -1.52 2.84 -2.10", "In 0.52 -3.07 -2.35", "H -8.54 3.08 -1.91", "O -4.06 0.06 -0.29", "O -5.97 3.97 -1.51", "H -0.34 -5.20 -0.96", "O 0.48 -4.98 -1.43", "O -2.73 -0.56 -3.03", "O -3.48 2.33 -2.47", "O 0.00 -1.60 -4.15", "O 0.21 0.96 -3.78", "Ga -4.79 3.58 -2.83", "O 3.29 -1.02 -4.81", "H 0.75 1.61 -3.27", "O 2.60 -2.36 -2.20", "O -5.76 2.77 -4.20", "H -6.11 4.92 -1.45", "Zn -7.68 3.00 -4.30", "O -8.96 3.03 -2.78", "O -2.09 -3.48 -3.05"]}, "run_times": ["the ground state of a slab in VASP, in PBEsol and then r²SCAN and then HSE06, with its answer to a field (133 atoms): 1,686 s on 16 vCPUs (AMD EPYC).", "a core hole of a slab in VASP, in PBEsol and then r²SCAN and then HSE06, 7 runs (133 atoms): 1,363 to 2,373 s each on 16 vCPUs (AMD EPYC, Intel Xeon)."]}